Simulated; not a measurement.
{"formula": "GaAs", "space_group": "F-43m", "property": "sound speeds, the Debye temperature, and rough estimates of the thermal conductivity", "method": {"name": "Christoffel's equation for sound, starting from the crystal as relaxed in AM05", "program": "VASP 6.6.1", "run_in": "AM05", "by_quantity": ["Debye temperature, longitudinal speed of sound, transverse speed of sound: AM05, from the elastic constants"], "in_general": "The elastic constants, from strained cells in the ground state's own method, give the speeds and the Debye temperature. Cahill's model gives the conductivity of a glass, and Slack's formula a rough one for the crystal, with no scattering calculated and the anharmonicity guessed from Poisson's ratio. In our test on 51 measured crystals, with r²SCAN's elastic constants, Slack's was typically off by a factor of 2.6, either way. The ground state's own program gives the stresses. Our own scripts fit the elastic constants to them, and apply the published formulas."}, "values": {"longitudinal_sound_speed_of_a_polycrystal_in_km/s": 4.89, "shear_sound_speed_of_a_polycrystal_in_km/s": 2.89, "Debye_mean_of_the_sound_speeds_in_km/s": 3.17, "highest_sound_speed_in_any_direction_in_km/s": 5.19, "lowest_sound_speed_in_any_direction_in_km/s": 2.41, "acoustic_impedance_of_a_polycrystal_in_MRayl": 25.8, "Debye_temperature_from_the_elastic_constants_in_K": 333, "least_lattice_thermal_conductivity_at_300_K_by_Cahill's_model_in_W/(m_K)": 0.68, "lattice_thermal_conductivity_at_300_K_by_Slack's_formula_in_W/(m_K)": 25.7}, "structure": {"cell": {"a": 5.669}, "sites": [["Ga", "4a", 0, 0, 0], ["As", "4c", 0.25, 0.25, 0.25]], "relaxed_in": "AM05", "starting_structure": "a measured one from the Crystallography Open Database"}, "notes_on_the_results": {"notes": ["Sound, from the elastic constants by VASP's AM05: in a polycrystal 4.89 km/s lengthwise and 2.89 in shear, from a bulk modulus of 67.3 GPa, a shear modulus of 43.9 GPa and a density of 5.27 g/cm³. Its acoustic impedance is 25.8 MRayl.", "The three waves' speeds in km/s are 4.53, 3.25 and 3.25 along a. Over all directions they range from 2.41 to 5.19.", "Debye temperature: 333 K, from a mean speed of 3.17 km/s, which is over the single crystal's directions and weights the slowest waves most.", "Cahill's model gives 0.68 W/(m K) at 300 K for the conductivity that its lattice would have as a glass, which is roughly the least that it could have.", "Slack's formula gives 26 W/(m K) at 300 K, for 2 atoms in the primitive cell and a Grüneisen parameter of 1.42, which is only guessed from Poisson's ratio, 0.23. No scattering of phonons was calculated."]}, "run_times": {"this_calculation": ["The learned potential PET-OMat, finite-difference Hessian to precondition DFT's relaxation, 2 runs (2 atoms): 10 to 11 s each on 4 vCPUs (AMD EPYC).", "VASP, AM05 relaxation in a fixed cell for the elastic constants, 2 runs (2 atoms, 20×20×20 k-mesh, 3 steps): 2.7 min each on 16 vCPUs (AMD EPYC).", "Together these used 89 vCPU-minutes."]}}